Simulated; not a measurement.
{"formula": "Eu4Ge4O11", "space_group": "Cmm2", "property": "orbital make-up of the electronic states", "method": {"name": "r²SCAN, with Löwdin's projections of the states", "program": "our DFT code", "known_error": "In our tests on 61 crystals, our DFT code and VASP agreed within 0.05 eV on a centre and 1 point on a share nine times in ten, but another choice of orbitals often changes a share by 10 to 60% of itself, and typically moves a centre by 0.1 eV, or by 0.3 for an early metal's d and 0.7 for a metal's p."}, "notes": ["Our DFT code projects the states on free atoms' orbitals, made orthogonal by Löwdin's method, and our own script averages over energy, so counts and shares are approximate.", "A shell's centre is the mean energy of the middle 80% of its filled states, over all its element's atoms, and its marks are the means around their 10% and 90% points. Its count includes its share of the bonds, so a formally empty shell has one too.", "What a shell has below the lowest energy that is counted, as in the 2s bands of N, O and F, is left out, so its count can be short.", "Energies are from the Fermi level, and states are counted down to −12 eV, or −17 for Ge 4s. A shell may have gaps between its marks, so its centre is a mean and needn't be a level. Weight in a distant band can pull a mark far out, and the centre too.", "Densities of states are of both spins, and are converged to about 5%, except beside narrow peaks and in dips. Those at the Fermi level are averaged over about 0.1 eV, so beside a steep edge they take in its tail.", "The rest of the states lies in shells that aren't named, such as most elements' outer s, or in no orbital, as between the atoms. Most metals' empty p shells aren't projected on, so their neighbours' counts and shares take in part of that weight.", "The d shell of Eu is wide enough to take in part of the neighbours' states, so its weight in the filled states and at the Fermi level can be too high.", "These states are calculated without spin–orbit coupling, which would split Eu 4f.", "The remaining notes are on the crystal's structure and ground state.", "r²SCAN puts Eu's filled 4f levels too high, which narrows the gap of a compound of divalent Eu or closes it, and its volume can be 5% too small.", "Without a U, r²SCAN can turn an insulating oxide or halide with moments into a metal.", "r²SCAN can choose the wrong magnetic order in a metal."], "caution": "The crystal's structure or ground state is in some doubt; see the notes after the results.", "structure": {"cell": {"a": 7.37, "b": 7.963, "c": 7.822}, "sites": [["Eu", "4e", 0, 0.2432, 0], ["Eu", "4e", 0, 0.2469, 0.4984], ["Ge", "4d", 0.2514, 0, 0.7494], ["Ge", "4d", 0.2619, 0, 0.2511], ["O", "2a", 0, 0, 0.215], ["O", "2a", 0, 0, 0.8019], ["O", "2b", 0, 0.5, 0.6927], ["O", "4c", 0.25, 0.25, 0.2509], ["O", "4c", 0.25, 0.25, 0.7494], ["O", "4d", 0.2021, 0, 0.5178], ["O", "4d", 0.2936, 0, 0.9828]], "relaxed_in": "r²SCAN", "starting_structure": "a calculated one from the Open Quantum Materials Database"}, "values": {"filled_shells": {"Eu 5d": {"electrons_per_atom": 0.9, "centre_eV": -5.17, "lower_mark_eV": -8.3, "upper_mark_eV": -3.0}, "Eu 4f": {"electrons_per_atom": 6.7, "centre_eV": -0.45, "lower_mark_eV": -0.7, "upper_mark_eV": -0.1}, "Ge 4s": {"electrons_per_atom": 0.9, "centre_eV": -8.04, "lower_mark_eV": -11.7, "upper_mark_eV": -1.0}, "Ge 4p": {"electrons_per_atom": 1.1, "centre_eV": -6.66, "lower_mark_eV": -9.3, "upper_mark_eV": -2.5}, "O 2p": {"electrons_per_atom": 4.9, "centre_eV": -5.04, "lower_mark_eV": -8.3, "upper_mark_eV": -3.4}}, "states_at_the_fermi_level_per_eV_per_atom": null, "mean_states_per_eV_per_atom_in_ranges_from_the_fermi_level": {"−1.5 to 0 eV": 0.99, "−0.3 to 0 eV": null, "0 to 0.3 eV": 0.27, "0 to 1.5 eV": 0.084}, "shares_at_the_fermi_level_percent": {"Eu 4f": 91, "O 2p": 4, "Ge 4s": 2, "Ge 4p": 1, "Eu 5d": 1, "the rest": 1}, "states_at_the_fermi_level_per_eV_per_atom_of_its_element": null}, "ground_state": {"method": "r²SCAN", "program": "our DFT code", "energy_above_hull_meV_per_atom": 149, "magnetic_order": "ferromagnetic", "kind_of_order_is_decided_in_this_method": false}, "notes_on_the_results": {"notes": ["No value is given for the states at the Fermi level, since the states vary too steeply with energy there for an average to describe them.", "No mean is given from −0.3 to 0 eV, since so many states lie near the range's far end that the table's steps of 0.05 eV, with a slight error in the Fermi level, could change it by over a tenth.", "Within 1.5 eV of the Fermi level the density of states, per eV and atom and averaged over about 0.1 eV, is highest (2.80) at −0.60 eV. It stays above half of that from −0.72 to −0.23 eV. Within 1.5 eV of the Fermi level it is lowest (0.003) at +0.95 eV.", "The remaining notes are on the crystal's structure and ground state.", "The crystal's relaxation began in space group P1 with 19 atoms in the primitive cell, and ended within 0.03 Å of the higher symmetry of space group Cmm2.", "The magnetic order is undecided, since the lowest states are too close to rank with confidence."]}, "run_times": {"this_property": ["Our DFT code, r²SCAN single point with density of states (19 atoms, 245 k-points, 1,296-point k-mesh for the density of states, spin-polarised): 23 min on 16 vCPUs (Intel Xeon)."]}}